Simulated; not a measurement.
{"formula": "Sc3Ni2PdGa3", "space_group": "P-62m", "property": "plasma frequency and Fermi velocity", "method": {"name": "r²SCAN", "program": "The DFT code and BoltzTraP2 26.3.1", "known_error": "In our tests on 28 metals, its plasma frequencies missed the measured ones by 13% in the median and were mostly too high, most of all in the magnets Fe and FeSn, at 1.7 and 2.6 times the measured."}, "notes": ["BoltzTraP2 interpolated the bands from 294 irreducible k-points. The sums over the Fermi surface are at 300 K, without spin–orbit coupling. The plasma frequency is Drude's, unscreened. All electrons are taken to have one mean free path λ, which isn't calculated. Correlations that make electrons heavier are left out."], "values": {"plasma_frequency_eV": 3.85, "rms_fermi_velocity_1e5_m_per_s": 4.01, "resistivity_times_mean_free_path_1e-16_ohm_m2": 14.6, "lowest_plasma_frequency_eV": 2.88, "highest_plasma_frequency_eV": 5.29, "resistivity_times_mean_free_path_along_best_axis_1e-16_ohm_m2": 7.5, "resistivity_times_mean_free_path_along_worst_axis_1e-16_ohm_m2": 27.8}, "structure": {"cell": {"a": 7.049, "c": 3.349}, "sites": [["Sc", "3f", 0.4019, 0, 0], ["Ni", "2d", "1/3", "2/3", 0.5], ["Pd", "1a", 0, 0, 0], ["Ga", "3g", 0.7188, 0, 0.5]], "relaxed_in": "r²SCAN", "starting_structure": "a calculated one from the Open Quantum Materials Database"}, "ground_state": {"method": "r²SCAN", "program": "dft", "energy_above_hull_meV_per_atom": 18, "magnetic_order": "none"}, "notes_on_the_results": {"notes": ["The plasma frequency is 2.88 eV in the ab plane and 5.29 along c, with a root mean square of 3.85. On their own k-mesh, these sums have 0.56 states per eV and atom at the Fermi level.", "The resistivity times λ is 27.8 × 10⁻¹⁶ Ω m² in the ab plane and 7.50 along c, with a harmonic mean of 14.6."]}, "run_times": {"this_property": ["r²SCAN single point with band energies (9 atoms, 432 k-points, bands at 64 k-points): 25 s on 4 vCPUs (AMD EPYC).", "r²SCAN single point with band energies, 4 runs (9 atoms, 432 k-points): from 14 s (bands at 154 k-points) to 22 s (bands at 320 k-points) on 16 vCPUs (AMD EPYC), summing to 72 s.", "BoltzTraP2, band interpolation and Boltzmann transport, 3 runs (9 atoms, 6 bands): from 5 s (64 irreducible k-points) to 6 s (154 irreducible k-points) on 4 vCPUs (AMD EPYC), summing to 16 s.", "Together these used 22 vCPU-minutes."]}}